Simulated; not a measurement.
{"material": "amorphous Zr₀.₆Mg₀.₄O₁.₆ on Si", "family": "amorphous insulators on silicon, germanium and other cubic channels", "design": {"channel": "Si", "host": "Zr", "guest": "Mg", "share": 0.4, "nitrogen": 0}, "what": "one cell of amorphous Zr₀.₆Mg₀.₄O₁.₆", "formula": "Mg16Zr24O64", "method": "Quenched from the melt with the learned potential PET-MAD, which also gave the vibrations, and relaxed with its cell in r²SCAN (our DFT code). The gap with vibrations is from one snapshot, so its difference from the gap at rest is noisy. A gap is at Γ. It passes over one filled level for every 20 anions, and up to as many empty ones that are spread over fewer than ten atoms. The optical permittivity is from r²SCAN in VASP.", "check_against_measurements": {"summary": "This method failed its check, against internal photoemission from one group on 12 channels and photoemission from seven groups on silicon. Between channels, a change in the insulator's conduction edge over the channel's valence edge was 0.68 eV off (root mean square), where 0.5 was allowed and predicting no change gives 0.70. A change of insulator was 0.69 eV off for electrons, against 0.64, and 0.87 for holes, against 0.92. Without silica, both were about twice as far off as predicting no change. Against internal photoemission, the conduction edges of insulators other than silica lay 0.5 eV too low on silicon, on average, and 0.5 eV too high on germanium. Barriers for holes were 0.7 eV too high on average, and Al₂O₃'s and HfO₂'s on silicon 0.9 to 2.3 eV too high. Nine of the alloy channels weren't compared, SiGe among them. The channel's gap, which the barrier for electrons subtracts, is unchecked, as are the density, the permittivity and the bonds.", "properties": {}}, "caveats": ["By our own rule, a cell is partly crystallised if its cations' strongest Bragg peak is over half a perfect crystal's. Glassy ones have 0.15 to 0.4 of it, and some lie between.", "The hybrid's gaps of these glasses can miss those of real films by about 2 eV either way. Silica's is 9.9 eV against a measured 8.9 (Afanas'ev and Stesmans, 2000)."], "quench_ps": 14.1, "partly_crystallised": false, "density_g_cm3": 4.669, "optical_permittivity_zz": 4.109, "gap_ev": {"r2scan": 4.202, "hse06": 5.298, "dielectric_dependent_pbe0": 6.004, "dielectric_dependent_pbe0_with_vibrations": 5.745}, "cations": {"Mg": {"anions_around": 5.125, "median_bond_angstrom": 2.054}, "Zr": {"anions_around": 6.333, "median_bond_angstrom": 2.125}}, "largest_force_left_ev_angstrom": 0.027, "structure_from_learned_potential": {"lattice_angstrom": [[10.886, 0.0, 0.0], [0.0, 10.886, 0.0], [0.0, 0.0, 10.886]], "sites_fractional": [["O", 0.3266, 0.5624, 0.3944], ["O", 0.5891, 0.1042, 0.0938], ["O", 0.916, 0.2718, 0.843], ["O", 0.019, 0.8711, 0.3532], ["O", 0.3917, 0.4005, 0.0805], ["O", 0.8327, 0.7991, 0.5278], ["Zr", 0.3117, 0.1609, 0.7214], ["Zr", 0.4827, 0.6719, 0.7201], ["Zr", 0.4266, 0.7345, 0.3729], ["O", 0.1266, 0.3475, 0.1156], ["Zr", 0.3165, 0.408, 0.4826], ["O", 0.3299, 0.1573, 0.1246], ["O", 0.352, 0.0529, 0.8708], ["Zr", 0.0719, 0.2048, 0.5162], ["Zr", 0.5181, 0.3677, 0.7113], ["O", 0.0748, 0.664, 0.9442], ["Mg", 0.4769, 0.9697, 0.5526], ["Zr", 0.8001, 0.9846, 0.5082], ["O", 0.34, 0.6295, 0.8597], ["O", 0.682, 0.711, 0.7136], ["Mg", 0.6775, 0.1284, 0.7182], ["Mg", 0.7957, 0.7971, 0.2317], ["Zr", 0.9889, 0.8251, 0.9992], ["O", 0.7784, 0.9713, 0.3233], ["O", 0.8796, 0.5603, 0.5895], ["O", 0.87, 0.0079, 0.6809], ["Mg", 0.0016, 0.5984, 0.794], ["O", 0.3803, 0.8768, 0.0198], ["O", 0.4416, 0.6704, 0.2058], ["O", 0.1929, 0.5879, 0.157], ["Mg", 0.2463, 0.5057, 0.7569], ["O", 0.805, 0.4093, 0.3675], ["O", 0.3491, 0.3214, 0.3078], ["O", 0.74, 0.2391, 0.5824], ["Zr", 0.6485, 0.3157, 0.4367], ["O", 0.9774, 0.3404, 0.6023], ["Mg", 0.5308, 0.7596, 0.0862], ["O", 0.1498, 0.8527, 0.1145], ["O", 0.5891, 0.1813, 0.3257], ["Mg", 0.2136, 0.9528, 0.4621], ["O", 0.6439, 0.3589, 0.0827], ["O", 0.8047, 0.792, 0.9391], ["O", 0.5481, 0.7542, 0.9025], ["Zr", 0.7206, 0.5008, 0.2166], ["Zr", 0.9732, 0.0214, 0.2744], ["Mg", 0.7868, 0.8615, 0.7625], ["Mg", 0.5995, 0.0038, 0.2675], ["O", 0.1213, 0.6008, 0.6596], ["O", 0.6673, 0.9962, 0.8547], ["O", 0.9577, 0.7777, 0.7479], ["Zr", 0.0398, 0.9567, 0.7453], ["O", 0.6819, 0.3068, 0.8082], ["Zr", 0.1979, 0.2354, 0.2416], ["Zr", 0.0521, 0.5141, 0.0585], ["O", 0.8745, 0.4492, 0.0944], ["O", 0.4966, 0.1753, 0.7145], ["O", 0.4779, 0.3254, 0.5252], ["O", 0.3932, 0.5139, 0.6439], ["O", 0.4426, 0.8581, 0.7052], ["O", 0.1268, 0.3457, 0.4001], ["O", 0.2554, 0.8039, 0.3734], ["O", 0.5667, 0.5239, 0.8252], ["Zr", 0.0211, 0.7182, 0.5624], ["Mg", 0.4374, 0.4976, 0.9436], ["O", 0.1192, 0.4415, 0.8828], ["O", 0.0885, 0.0966, 0.1343], ["O", 0.2244, 0.3168, 0.6326], ["Zr", 0.7436, 0.0056, 0.0304], ["O", 0.6621, 0.4654, 0.5949], ["Mg", 0.9693, 0.4603, 0.4465], ["Zr", 0.2407, 0.0151, 0.0235], ["O", 0.4913, 0.9086, 0.3806], ["Zr", 0.1172, 0.726, 0.2642], ["O", 0.9358, 0.9921, 0.9129], ["O", 0.8391, 0.5093, 0.8443], ["O", 0.6441, 0.9996, 0.5887], ["O", 0.834, 0.1726, 0.0591], ["Zr", 0.7095, 0.6392, 0.9005], ["O", 0.6605, 0.6148, 0.0757], ["O", 0.1516, 0.8962, 0.8896], ["Mg", 0.2553, 0.3188, 0.9783], ["O", 0.5699, 0.4261, 0.293], ["Zr", 0.5062, 0.2625, 0.1696], ["O", 0.1651, 0.1766, 0.9048], ["O", 0.5304, 0.6876, 0.5278], ["O", 0.9256, 0.1201, 0.4363], ["O", 0.725, 0.656, 0.3332], ["O", 0.0409, 0.6208, 0.4011], ["Zr", 0.7895, 0.33, 0.9711], ["Mg", 0.9969, 0.1528, 0.9781], ["Zr", 0.7185, 0.6463, 0.5264], ["Mg", 0.0777, 0.2937, 0.7753], ["O", 0.1092, 0.8806, 0.5885], ["Mg", 0.3545, 0.5092, 0.22], ["O", 0.9583, 0.6899, 0.1528], ["O", 0.6526, 0.878, 0.1377], ["O", 0.1066, 0.1221, 0.6792], ["O", 0.1489, 0.0984, 0.3685], ["Zr", 0.4888, 0.9301, 0.8668], ["Mg", 0.2466, 0.7435, 0.9655], ["O", 0.893, 0.9258, 0.1323], ["Zr", 0.8171, 0.3868, 0.6843], ["O", 0.3683, 0.3528, 0.8312], ["O", 0.32, 0.0549, 0.5719]]}, "structure_after_r2scan": {"lattice_angstrom": [[10.982, 0.021, -0.168], [0.021, 10.751, -0.066], [-0.168, -0.066, 10.853]], "sites_fractional": [["O", 0.3255, 0.5678, 0.3918], ["O", 0.5859, 0.099, 0.0884], ["O", 0.9142, 0.2705, 0.8484], ["O", 0.0235, 0.8705, 0.3546], ["O", 0.3884, 0.3983, 0.0773], ["O", 0.831, 0.8045, 0.526], ["Zr", 0.3129, 0.1642, 0.723], ["Zr", 0.4832, 0.6752, 0.7202], ["Zr", 0.4293, 0.7374, 0.3716], ["O", 0.1184, 0.3441, 0.1121], ["Zr", 0.3157, 0.4131, 0.4801], ["O", 0.3295, 0.1541, 0.131], ["O", 0.3494, 0.056, 0.8721], ["Zr", 0.0818, 0.2082, 0.5184], ["Zr", 0.5185, 0.3671, 0.7077], ["O", 0.0745, 0.6623, 0.9429], ["Mg", 0.4761, 0.9819, 0.5522], ["Zr", 0.7981, 0.9978, 0.5109], ["O", 0.3453, 0.6273, 0.8612], ["O", 0.683, 0.7102, 0.7136], ["Mg", 0.6775, 0.1263, 0.7201], ["Mg", 0.7994, 0.7973, 0.2382], ["Zr", 0.9932, 0.8257, 0.0018], ["O", 0.7803, 0.9768, 0.3249], ["O", 0.8789, 0.5607, 0.5892], ["O", 0.8699, 0.0132, 0.6859], ["Mg", 0.0023, 0.5972, 0.7891], ["O", 0.3823, 0.8771, 0.0177], ["O", 0.4405, 0.6711, 0.2033], ["O", 0.1902, 0.5809, 0.1588], ["Mg", 0.2473, 0.5043, 0.7545], ["O", 0.8023, 0.4057, 0.3657], ["O", 0.346, 0.3269, 0.3064], ["O", 0.741, 0.2296, 0.576], ["Zr", 0.6459, 0.3173, 0.4346], ["O", 0.9776, 0.3388, 0.6068], ["Mg", 0.5298, 0.7583, 0.0839], ["O", 0.1548, 0.8481, 0.1169], ["O", 0.5854, 0.1788, 0.3242], ["Mg", 0.2084, 0.9516, 0.4648], ["O", 0.6374, 0.3551, 0.0754], ["O", 0.8058, 0.7952, 0.9403], ["O", 0.5519, 0.7583, 0.8998], ["Zr", 0.7173, 0.4984, 0.2143], ["Zr", 0.9741, 0.0237, 0.2794], ["Mg", 0.7852, 0.8639, 0.7597], ["Mg", 0.5995, 0.001, 0.2654], ["O", 0.1213, 0.6029, 0.6576], ["O", 0.6685, 0.9959, 0.8555], ["O", 0.9566, 0.78, 0.7472], ["Zr", 0.039, 0.9599, 0.7493], ["O", 0.6828, 0.3047, 0.8018], ["Zr", 0.1954, 0.2366, 0.2416], ["Zr", 0.0461, 0.515, 0.0577], ["O", 0.8686, 0.4486, 0.0941], ["O", 0.4971, 0.1695, 0.711], ["O", 0.4773, 0.3257, 0.522], ["O", 0.3926, 0.5157, 0.642], ["O", 0.4416, 0.8625, 0.7055], ["O", 0.1256, 0.3498, 0.3989], ["O", 0.2588, 0.8057, 0.376], ["O", 0.5692, 0.5232, 0.8226], ["Zr", 0.0182, 0.7223, 0.5615], ["Mg", 0.4476, 0.4936, 0.9453], ["O", 0.1228, 0.4399, 0.8793], ["O", 0.0881, 0.0936, 0.1389], ["O", 0.2266, 0.3191, 0.6286], ["Zr", 0.7467, 0.9984, 0.032], ["O", 0.664, 0.4617, 0.5918], ["Mg", 0.9673, 0.4601, 0.4472], ["Zr", 0.2411, 0.015, 0.0245], ["O", 0.4931, 0.9119, 0.3799], ["Zr", 0.1224, 0.7219, 0.2673], ["O", 0.9391, 0.9923, 0.9178], ["O", 0.8414, 0.5109, 0.8422], ["O", 0.645, 0.9932, 0.5919], ["O", 0.8316, 0.1698, 0.0622], ["Zr", 0.7124, 0.6404, 0.9], ["O", 0.6545, 0.6109, 0.0705], ["O", 0.1513, 0.8939, 0.8913], ["Mg", 0.2497, 0.3251, 0.976], ["O", 0.5682, 0.4238, 0.2872], ["Zr", 0.5036, 0.2579, 0.1657], ["O", 0.1616, 0.1747, 0.9131], ["O", 0.5322, 0.6863, 0.527], ["O", 0.9323, 0.1224, 0.4426], ["O", 0.7244, 0.6554, 0.3316], ["O", 0.0386, 0.6213, 0.4008], ["Zr", 0.7842, 0.3255, 0.9714], ["Mg", 0.9967, 0.1561, 0.9871], ["Zr", 0.7187, 0.6497, 0.5271], ["Mg", 0.0723, 0.2889, 0.781], ["O", 0.1085, 0.8828, 0.5928], ["Mg", 0.3549, 0.5077, 0.2188], ["O", 0.963, 0.685, 0.151], ["O", 0.6561, 0.8735, 0.1392], ["O", 0.1101, 0.1248, 0.6843], ["O", 0.1492, 0.1009, 0.3701], ["Zr", 0.4891, 0.9363, 0.8699], ["Mg", 0.2483, 0.7413, 0.9634], ["O", 0.8952, 0.9218, 0.1367], ["Zr", 0.8179, 0.3846, 0.6829], ["O", 0.3718, 0.3486, 0.8274], ["O", 0.3155, 0.0598, 0.5691]]}, "run_times": ["r²SCAN and HSE06 on the channel's crystal in our DFT code (8 atoms): 26 s on 16 vCPUs (Intel Xeon).", "melt, quench and vibrations of the glass with PET-MAD, 6 runs (104 atoms): 2,075 to 2,590 s each on 4 vCPUs (AMD EPYC).", "r²SCAN relaxation of the glass in our DFT code, 6 runs (104 atoms): 105 to 315 s each on 16 vCPUs (AMD EPYC, Intel Xeon).", "levels of the glass in our DFT code, once with HSE06 and twice with dielectric-dependent PBE0, 6 runs (104 atoms): 206 to 474 s each on 16 vCPUs (AMD EPYC, Intel Xeon).", "melt and quench of the insulator on the channel with PET-MAD, 10 runs (221 atoms): 810 to 1,587 s each on 16 vCPUs (AMD EPYC, Intel Xeon).", "r²SCAN relaxation of the stack in our DFT code, 10 runs (221 atoms): 81 to 308 s each on 16 vCPUs (AMD EPYC, Intel Xeon)."]}